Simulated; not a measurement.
{"formula": "ZnAl5", "space_group": "Amm2", "property": "plasma frequency and Fermi velocity", "method": {"name": "r²SCAN", "program": "The DFT code and BoltzTraP2 26.3.1", "known_error": "In our tests on 28 metals, its plasma frequencies missed the measured ones by 13% in the median and were mostly too high, most of all in the magnets Fe and FeSn, at 1.7 and 2.6 times the measured."}, "notes": ["BoltzTraP2 interpolated the bands from 6699 irreducible k-points. The sums over the Fermi surface are at 300 K, without spin–orbit coupling. The plasma frequency is Drude's, unscreened. All electrons are taken to have one mean free path λ, which isn't calculated. Correlations that make electrons heavier are left out."], "caution": "The crystal's structure or ground state is in some doubt; see the notes after the results.", "structure": {"cell": {"a": 4.669, "b": 2.802, "c": 14.521}, "sites": [["Zn", "2a", 0, 0, 0], ["Al", "2a", 0, 0, 0.3336], ["Al", "2a", 0, 0, 0.665], ["Al", "2b", 0.5, 0, 0.221], ["Al", "2b", 0.5, 0, 0.5536], ["Al", "2b", 0.5, 0, 0.8881]], "relaxed_in": "r²SCAN", "starting_structure": "a calculated one from the Alexandria database"}, "values": {"plasma_frequency_eV": 10.85, "rms_fermi_velocity_1e5_m_per_s": 13.8, "resistivity_times_mean_free_path_1e-16_ohm_m2": 6.08, "lowest_plasma_frequency_eV": 10.4, "highest_plasma_frequency_eV": 11.45, "resistivity_times_mean_free_path_along_best_axis_1e-16_ohm_m2": 5.56, "resistivity_times_mean_free_path_along_worst_axis_1e-16_ohm_m2": 6.45}, "ground_state": {"method": "r²SCAN", "program": "dft", "energy_above_hull_meV_per_atom": 60, "magnetic_order": "none"}, "notes_on_the_results": {"notes": ["The plasma frequency is 11.45 eV along a, 10.66 along c and 10.40 along b, with a root mean square of 10.85. On their own k-mesh, these sums have 0.37 states per eV and atom at the Fermi level.", "The resistivity times λ is 5.56 × 10⁻¹⁶ Ω m² along a, 6.32 along c and 6.45 along b, with a harmonic mean of 6.08.", "The remaining notes are on the crystal's structure and ground state.", "Another structure of this formula, one from Alexandria in space group P4/mmm, lies 44 meV per atom below the crystal."]}, "run_times": {"this_property": ["r²SCAN single point with band energies, 5 runs (6 atoms, 450 k-points): from 30 s (bands at 156 k-points) to 42 s (bands at 320 k-points) on 4 vCPUs (Intel Xeon), summing to 3.2 min.", "r²SCAN single point with band energies, 6 runs (6 atoms, 450 k-points): from 8 s to 34 s (both of those: bands at 2,233 k-points) on 16 vCPUs, summing to 1.7 min.", "BoltzTraP2, band interpolation and Boltzmann transport, 4 runs (6 atoms, 6 bands): from 13 s (156 irreducible k-points) to 39 s (2,520 irreducible k-points) on 4 vCPUs (Intel Xeon), summing to 83 s.", "BoltzTraP2, band interpolation and Boltzmann transport (6 atoms, 6 bands, 6,699 irreducible k-points): 2.9 min on 32 vCPUs (Intel Xeon).", "Together these used 2.3 vCPU-hours."]}}